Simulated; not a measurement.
{"formula": "HfMo3Fe8", "space_group": "P3m1", "property": "magnetocrystalline anisotropy and orbital moments", "method": {"name": "r²SCAN with spin–orbit coupling, in the projected form, by second variation, summed by tetrahedra, without the spins' canting", "program": "dft", "known_error": "On 20 ferromagnetic metals in our tests, given their measured structures and orders, it had the measured easy direction for 16 and the anisotropy constant within a factor of two for 10, but another order can reverse its sign. r²SCAN has no unique form for spins that can tilt. On 60 random magnets with small cells, in the DFT code but with smearing, older PAW data and coarser k-meshes, the spin–orbit part in its multicollinear form, which we trust less, differed from the projected form's by a median of 21%, and had the other sign for 6."}, "notes": ["The anisotropy field is 2K/M, the magnetic hardness is √(K/μ₀M²), and the bound on the energy product is for a coercivity as large as that field.", "With so heavy an element, second variation can be a third off a self-consistent result.", "The anisotropy is for 0 K, and includes the dipolar energy. We haven't tested the orbital moments against measurements.", "An element's sites are numbered as they come in the structure.", "The remaining notes are on the crystal's structure and ground state.", "r²SCAN puts the magnetic metals Cr, Fe and Co too low in energy beside many of their compounds, so one that has been made can seem unstable, most of all where that element is among its competing phases.", "r²SCAN can give a metal moments that are too large, or that the real one lacks, and can choose the wrong order."], "values": {"anisotropy_constant_MJ_per_m3": 0.36, "anisotropy_energy_meV_per_magnetic_atom": 0.046, "easy_axis": "c", "direction_is_clear_of_the_k_point_error": true, "anisotropy_field_T": 0.61, "magnetic_hardness_parameter": 0.45, "bound_on_the_energy_product_kJ_per_m3": 427, "spin_magnetisation_T": 1.49, "orbital_moments_μB": {"spins along c": {"Hf": -0.01, "Mo1": -0.018, "Mo2": -0.007, "Mo3": -0.047, "Fe1": 0.048, "Fe2": 0.049, "Fe3": 0.041, "Fe4": 0.041}, "spins along a": {"Hf": -0.017, "Mo1": -0.025, "Mo2": -0.017, "Mo3": -0.031, "Fe1": 0.042, "Fe2": 0.038, "Fe3": 0.045, "Fe4": 0.044}}}, "structure": {"cell": {"a": 4.851, "c": 7.912}, "sites": [["Hf", "1a", 0, 0, 0], ["Mo", "1a", 0, 0, 0.3883], ["Mo", "1b", "1/3", "2/3", 0.4979], ["Mo", "1b", "1/3", "2/3", 0.8686], ["Fe", "1c", "2/3", "1/3", 0.4374], ["Fe", "1c", "2/3", "1/3", 0.9363], ["Fe", "3d", 0.4976, 0.5024, 0.1911], ["Fe", "3d", 0.8353, 0.1647, 0.6854]], "relaxed_in": "r²SCAN", "starting_structure": "a calculated one from the Alexandria database"}, "ground_state": {"method": "r²SCAN", "program": "dft", "energy_above_hull_meV_per_atom": 126, "magnetic_order": "ferromagnetic"}, "notes_on_the_results": {"notes": ["Spin–orbit coupling is added to the collinear state by second variation. In r²SCAN the spin moments within atomic spheres are Hf −0.28, Mo1 0.09, Mo2 0.17, Mo3 0.44, Fe1 2.73, Fe2 2.65, Fe3 2.64, Fe4 2.70 μB. The magnetic atoms are taken to be those of Fe1, Fe2, Fe3 and Fe4.", "The easy axis is c. Spins at right angles to it, along a, cost 0.046 meV per magnetic atom more, so K = 0.362 MJ/m³, to within about 0.029 from the k-points and how they are summed.", "In meV per magnetic atom, the energy along a less that along c is made of +0.041 from spin–orbit coupling in second variation with smearing, +0.004 from removing the smearing and +0.000 from the dipolar fields between the atoms (without a sample's shape). Half the change in each element's spin–orbit energy is Hf +0.018, Mo −0.005, Fe +0.032. That splits what two elements cause together equally between them, and would add up to the first part if second order were exact.", "Orbital moments are means over a site's atoms, projected on orthogonalised (Löwdin) atomic orbitals, in second variation, and positive where parallel to the atom's spin.", "The dipolar part is summed over the spin density of the run without spin–orbit coupling. It leaves out each atom's field on itself, taking an atom to be all the points that lie nearest to it.", "In its projected form, r²SCAN sees the spin density only along the direction that is being tested, so a tilt of the spins away from that direction has no exchange field. Symmetry lets the spins cant when they lie along some of these directions. The projected form leaves out the energy of that canting, which can exceed the whole anisotropy, and reverse its sign.", "The finest k-mesh has 2,304 points. The directions' energies are summed on it by tetrahedra, which have no smearing but converge more slowly with the k-mesh. The density, the spin and orbital moments and the elements' shares have a Gaussian smearing of 0.1 eV. The PAW data and the cutoff, of 561 eV, are the defaults of the DFT code."]}, "run_times": {"this_property": ["r²SCAN single point (12 atoms, 288 k-points, spin-polarised): 68 s on 4 vCPUs (Intel Xeon).", "NumPy and SciPy, dipolar sum over the spin density: 6 s on 4 vCPUs (Intel Xeon).", "r²SCAN single point with force-theorem magnetic anisotropy, continued from the converged state (12 atoms, 288 k-points, 2,304-point k-mesh for the non-self-consistent bands, spin-polarised): 11 min on 4 vCPUs (Intel Xeon).", "Together these used 51 vCPU-minutes."]}}